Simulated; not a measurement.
{"formula": "GaAlAs2", "space_group": "I-42d", "property": "elastic stiffness", "method": {"name": "r²SCAN, from the stresses under strains of about 1% with the atoms relaxed, at 0 K", "program": "dft", "known_error": "In our tests of r²SCAN on semiconductors and insulators without moments, the bulk modulus was typically 6% from the measured one (167 crystals), and the shear modulus 4%, mostly too high (57)."}, "notes": ["The constants are the independent ones, in Voigt's notation, with x along a and y in the plane of a and b.", "The first three moduli are a polycrystal's, as Hill's means of Reuss's and Voigt's bounds, and they give the sound speeds and the Debye temperature. The hydrostatic bulk modulus is a single crystal's, in the limit of zero pressure. The minimum conductivity is Cahill's estimate of what vibrations alone would carry in the same solid fully disordered, at high temperature, and isn't the crystal's.", "An elastically stable crystal can still have unstable vibrations.", "The remaining notes are on the crystal's structure and ground state.", "The gap in r²SCAN is typically 20 to 30% too narrow, by our tests."], "structure": {"cell": {"a": 5.672, "c": 11.349}, "sites": [["Ga", "4a", 0, 0, 0], ["Al", "4b", 0, 0, 0.5], ["As", "8d", 0.2501, 0.25, 0.125]], "relaxed_in": "r²SCAN", "starting_structure": "a calculated one from the Alexandria database"}, "values": {"bulk_modulus_GPa": 74.2, "shear_modulus_GPa": 46.2, "young_modulus_GPa": 115, "poisson_ratio": 0.24, "elastically_stable": true, "elastic_constants_GPa": {"C11": 117, "C12": 52.9, "C13": 52.9, "C33": 117, "C44": 59.1, "C66": 58.9}, "density_g_per_cm3": 4.48, "hydrostatic_bulk_modulus_GPa": 74.2, "bulk_modulus_bounds_GPa": [74.2, 74.2], "shear_modulus_bounds_GPa": [44.1, 48.2], "universal_anisotropy_index": 0.47, "bulk_over_shear_modulus": 1.61, "young_moduli_along_x_y_z_GPa": [83.9, 83.9, 83.9], "linear_compressibilities_along_x_y_z_per_TPa": [4.49, 4.49, 4.49], "longitudinal_sound_speed_km_per_s": 5.5, "transverse_sound_speed_km_per_s": 3.21, "mean_sound_speed_km_per_s": 3.56, "debye_temperature_K": 373, "minimum_lattice_thermal_conductivity_W_per_m_K": 0.82}, "ground_state": {"method": "r²SCAN", "program": "dft", "energy_above_hull_meV_per_atom": 4, "magnetic_order": "none"}, "run_times": {"this_property": ["r²SCAN relaxation in a fixed cell for the elastic constants, 2 runs (8 atoms, 5×5×5 k-mesh, 4 steps): 10 to 12 s each on 16 vCPUs (AMD EPYC).", "r²SCAN relaxation in a fixed cell for the elastic constants, 2 runs (8 atoms, 5×5×5 k-mesh, 4 steps): 22 to 29 s each on 4 vCPUs (AMD EPYC).", "Together these used 9.3 vCPU-minutes."]}}